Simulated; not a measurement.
{"formula": "SrAu2GeSe4", "space_group": "I222", "property": "relaxed structure and formation energy", "method": {"name": "r²SCAN+rVV10", "program": "our DFT code", "known_error": "On compounds with a large volume per atom in our tests, it missed measured formation enthalpies by 0.06 eV per atom and volumes by 1.7% on average. Its competing phases and elements may have used any of our builds. Put on one zero, their energies agreed within 0.13 meV per atom in nine of ten, but about one magnetic run in fifty ended in another state."}, "notes": ["The values with spin–orbit coupling rest on a further run, with no atom moved. All the others leave it out. In our tests on six compounds, our DFT code and VASP differed by 0.01 eV per atom on average in the coupling's effect on the formation energy.", "The hull is built from a list of measured and predicted phases of these elements, in the same method. Most of those were relaxed by a learned potential and then loosely by DFT, which in a few left the potential's cell as it was.", "In our tests the cohesive energies of 22 transition metals missed by 0.4 eV per atom on average, and a compound carries its elements' errors in proportion.", "Our list of phases has no other structure of this formula, so none was compared."], "caution": "Some of these results are doubtful; see the notes after them.", "values": {"formation_energy_eV_per_atom": -0.708, "energy_above_hull_meV_per_atom": 33, "cohesive_energy_eV_per_atom": 3.76, "band_gap_eV": 0.71, "gap_is_direct": true, "least_direct_gap_eV": 0.71, "density_g_per_cm3": 6.84, "volume_Å3_per_atom": 26.4, "magnetic_order": "none", "formation_energy_with_spin_orbit_eV_per_atom": -0.695, "band_gap_with_spin_orbit_eV": 0.69, "least_direct_gap_with_spin_orbit_eV": 0.69, "dimensions_of_bonding": 3, "is_polar": false, "nearest_neighbours_Å": {"Ge–Se": 2.39, "Au–Se": 2.44, "Sr–Se": 3.16}, "neighbours": {"Sr": "8 Se (4 at 3.16 and 4 at 3.61 Å)", "Au": "4 Se (2 at 2.44 and 2 at 3.16 Å, the nearest two 176° apart) and 1 Au at 2.94 Å [AuSe₄, with angles of 82, 99, 142 and 176°; 2 more Se at 3.75 Å]", "Ge": "4 Se at 2.39 Å [GeSe₄ tetrahedron]", "Se": "1 Ge at 2.39 Å, 2 Au at 2.44 and 3.16 Å and 2 Sr at 3.16 and 3.61 Å"}, "shortest_distances_of_other_pairs_Å": {"Au–Ge": 3.64, "Sr–Ge": 3.88}, "lowest_mixture_of_other_formulas": [{"formula": "Sr2GeSe4", "space_group": "Ama2", "share_of_atoms": 0.438, "formation_energy_eV_per_atom": -1.513, "structure_is_from": "the Materials Project"}, {"formula": "AuSe", "space_group": "C2/m", "share_of_atoms": 0.25, "formation_energy_eV_per_atom": -0.088, "structure_is_from": "the Materials Project"}, {"formula": "GeSe2", "space_group": "I-42d", "share_of_atoms": 0.188, "formation_energy_eV_per_atom": -0.301, "structure_is_from": "the Materials Project"}, {"formula": "Au", "share_of_atoms": 0.125}], "energy_above_that_mixture_meV_per_atom": 33}, "structure": {"cell": {"a": 6.666, "b": 7.751, "c": 8.175}, "sites": [["Sr", "2a", 0, 0, 0], ["Au", "4h", 0.5, 0.3103, 0], ["Ge", "2d", 0, 0.5, 0], ["Se", "8k", 0.2009, 0.3219, 0.1726]], "relaxed_in": "r²SCAN+rVV10", "before_relaxation": {"source": "a calculated one, made by putting other elements into a structure from the Materials Project or the Crystallography Open Database and relaxing it with the learned potential PET-OMat", "space_group": "I222", "cell": {"a": 6.754, "b": 7.888, "c": 8.437}, "sites": [["Sr", "2a", 0, 0, 0], ["Au", "4h", 0.5, 0.3105, 0], ["Ge", "2d", 0, 0.5, 0], ["Se", "8k", 0.2013, 0.3189, 0.1672]]}}, "notes_on_the_results": {"notes": ["DFT reaches this structure both by itself and after a learned potential has taken the relaxation's first steps. No distortion of lower symmetry was looked for, except any that an order of spins or orbitals brings, so the crystal may be unstable against one.", "Through its 8 Se, Sr shares edges with 8 Au and 2 Ge, and corners with 8 Sr and 4 Ge. Through its 4 Se, Au shares edges with 4 Sr, and corners with 4 Au (Au–Se–Au 145°) and 4 Ge. Through its 4 Se, Ge shares edges with 2 Sr, and corners with 4 Sr and 8 Au.", "The strongest bonds, judged by their lengths, form a three-dimensional network, which would be layers without the Sr–Se bonds of 3.61 Å or more.", "The formation energy is relative to fcc Sr (ferromagnetic in r²SCAN+rVV10, unlike the real metal; the moments lower that metal by about 8 meV per Sr atom), fcc Au, diamond Ge and trigonal Se.", "No moments survive from a start with parallel spins.", "The band gap is direct, at the zone-boundary point k = (0, 0, 1). Here k is in the reciprocal axes of the conventional cell.", "At its size, the gap in r²SCAN+rVV10 is typically 20 to 40% too narrow, by our tests, and can be under half the real one."]}, "run_times": {"relaxation_and_ground_state": ["The learned potential PET-MAD, first guess at the structure, which DFT may not use (8 atoms): 11 s on 4 vCPUs (Intel Xeon).", "Our DFT code, r²SCAN+rVV10 single point, 4 runs (8 atoms): from 11 s (45 k-points, spin-polarised) to 20 s (4×4×4 k-mesh) on 4 vCPUs, summing to 68 s.", "Our DFT code, r²SCAN+rVV10 relaxation, 3 runs (8 atoms): from 13 s (3×3×3 k-mesh, 6 steps) to 33 s (96 k-points, 7 steps) on 4 vCPUs (Intel Xeon), summing to 62 s.", "Our DFT code, r²SCAN+rVV10 relaxation, 2 runs (8 atoms): 6 s (96 k-points, 2 steps) and 9 s (192 k-points, 3 steps) on 16 vCPUs (AMD EPYC).", "Our DFT code, r²SCAN+rVV10 single point with band energies, 2 runs (8 atoms, 108 k-points): 6 s (bands at 4 k-points) and 40 s (bands at 95 k-points) on 4 vCPUs.", "Our DFT code, r²SCAN+rVV10+SOC single point with band energies (8 atoms, 4×4×4 k-mesh, bands at 9 k-points): 31 s on 4 vCPUs (Intel Xeon 6975P-C).", "Together these used 19 vCPU-minutes."]}}